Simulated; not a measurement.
{"formula": "ZnInAlTeSe3", "space_group": "P1", "property": "second-order optical susceptibility", "method": {"name": "r²SCAN perturbation theory to third order, for the electrons at low frequency with the ions held, on the structure from r²SCAN+rVV10", "program": "The DFT code, with our own scripts for the figures over directions", "known_error": "In our tests on 17 crystals with gaps over 1.5 eV in r²SCAN, a main entry was typically 15% from the one measured with infrared light and at worst 3 times it, in NaNO₂, and small entries were far rougher."}, "notes": ["The response has local fields but no excitons, and keeps r²SCAN's own gap, which is about 1.8 eV on its k-mesh, though a mesh can miss the band edges.", "d is half of χ⁽²⁾, in Voigt's notation with x along a, y along b and z normal to both. Symmetry, and Kleinman's at low frequency, gives the entries that aren't listed, and all change sign in the inverted crystal.", "A powder's d is Kurtz and Perry's root mean square over orientations, which ignores phase matching. The largest d is a size, without its sign.", "The values leave out spin–orbit coupling.", "The remaining notes are on the crystal's structure and ground state.", "The gap in r²SCAN+rVV10 is typically 20 to 30% too narrow, by our tests."], "structure": {"cell": {"a": 5.679, "b": 5.689, "c": 7, "alpha": 112.79, "beta": 113.14, "gamma": 90.7}, "sites": [["Zn", "1a", 0, 0, 0], ["In", "1a", 0.2275, 0.7398, 0.4872], ["Al", "1a", 0.4854, 0.516, 0.0021], ["Te", "1a", 0.6385, 0.1592, 0.73], ["Se", "1a", 0.1011, 0.6071, 0.7556], ["Se", "1a", 0.3877, 0.3604, 0.2429], ["Se", "1a", 0.8361, 0.891, 0.2421]], "relaxed_in": "r²SCAN+rVV10", "starting_structure": "a calculated one from the Open Quantum Materials Database"}, "values": {"powder_d_pm_per_V": 32.5, "largest_d_with_pump_and_harmonic_polarised_alike_pm_per_V": 53.0, "light_polarised_for_that_d": "at θ = 56° from z and φ = 49° from x", "d_pm_per_V": {"d14": 36.8, "d32": 9.72, "d11": 8.13, "d13": 5.79, "d31": -4.68, "d22": 4.31, "d12": 2.89, "d23": -1.2, "d16": 1.01, "d33": -0.98}, "refractive_indices_for_light_polarised": {"at θ = 78° from z and φ = −46° from x": 2.575, "at θ = 17° from z and φ = 86° from x": 2.608, "at θ = 77° from z and φ = −138° from x": 2.659}, "miller_ratio_pm_per_V": 0.164}, "ground_state": {"method": "r²SCAN+rVV10", "program": "dft", "energy_above_hull_meV_per_atom": 33, "magnetic_order": "none"}, "notes_on_the_results": {"notes": ["Miller's ratio is the powder's d over the cube of the mean linear susceptibility. The run bounds its own numerical error at 0.03 pm/V in an entry of d."]}, "run_times": {"this_property": ["r²SCAN DFPT Raman tensors and χ⁽²⁾ with their ground state (7 atoms, 4×4×4 k-mesh, 448-point k-mesh for the density and further k-points of its own for the field's response): 5.8 min on 16 vCPUs (AMD EPYC)."]}}